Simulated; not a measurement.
{"fragment": "SiI", "formula": "SiI", "face": "IrSi(011)", "about": "Part of a network of reactions for the thermal atomic layer deposition of IrSi on itself. The slab was cut from the crystal at rev-vdW-DF2's lattice (a = 5.556, b = 3.295, c = 6.265 Å), and is 7.4 Å thick, with its lowest 50% of atoms held and Si outermost. In rev-vdW-DF2 it had the lowest surface energy, by only 1 to 3%, of 38 endings of 9 low-index faces that aren't polar, each in its smallest cell, at chemical potentials midway between those of the film's equilibria with its two neighbouring solids. In rev-vdW-DF2's tests of this slab with Cl, CO and an adatom, a finer k-mesh than the energies' moved an energy of adsorption by up to 0.03 eV (1.6%), and more held layers by 0.07 eV (4.1%), where the percentages are of those energies' mean size.", "method": "Plane-wave PAW DFT. rev-vdW-DF2 made the structures and vibrations, from starts that learned potentials proposed, and r²SCAN+rVV10, optB88-vdW and RPBE are single points on those structures. optB88-vdW is close kin to rev-vdW-DF2, so their agreement shows little, and RPBE has no dispersion, so it binds large fragments too weakly. A star marks what is adsorbed. Each fragment is alone in its cell on a clean face, where a film that grows is crowded and rough. Energies are electronic, with no zero-point energy unless they say so. The slab is Ir48Si48, with its lowest 48 atoms held, in a cell of 1.57 nm² by 25 Å, with a dipole correction. Its k-mesh is 2×2 shifted for structures and 2×2 shifted for energies, which are extrapolated from a Gaussian smearing of 0.2 eV. Each energy had a search for lower electronic states. rev-vdW-DF2's also tested for a magnet, and the other methods have spin only where it found one. Free molecules and solids were relaxed in rev-vdW-DF2 too, in cells and meshes of their own, and each method has one cutoff for them and the slab. Atoms count as bonded within 1.22 times the sum of their covalent radii plus 0.1 Å, and hollows of different stacking aren't told apart. Wavenumbers are with the slab held still, so by the reduced mass the stretch of a bond to one of its atoms is too low, by up to about half where that atom is much the lighter.", "search": "The learned potential PET-MAD relaxed 40 starts, which were made by docking it at random sites. It then tried 16 changes to the lowest. Another learned potential relaxed 48 more starts. DFT relaxed 5 of the proposed structures.", "known_errors": ["Against 9 binding energies of H, O and small molecules on Ru, Rh and Ir, derived from measurements, the mean absolute error was 0.33 eV (29% of the mean size) in rev-vdW-DF2, 0.49 (43%) in r²SCAN+rVV10, 0.33 (29%) in optB88-vdW and 0.29 (25%) in RPBE. In rev-vdW-DF2, all of them were too strong. RPBE's error is mostly that of NH₃ and two alkanes, which it binds too weakly or not at all. In rev-vdW-DF2, 7 differences between them of over 0.2 eV (0.61 on average) were 25% off, and 100% had the right sign. So rev-vdW-DF2 missed our pass mark (0.2 eV and 25%, with differences under 50% off and 85% right in sign). Trends between faces are barely tested. No measured case had a halogen, a precursor or a large ligand, or was on Mo or a compound.", "A random 75 early fragments were searched again, about three times as hard and from another seed. In rev-vdW-DF2 that found a state over 0.1 eV lower (3% of a mean formation energy) in 6 of them, by at most 0.8 eV. The larger ones among them had had about 50 to 65 starts on PET-MAD, where later ones have 112."], "first_starts_that_became_something_else_on_PET-MAD": {"I* + Si*": 10}, "formation_energy_eV": {"reaction": "SiH4(g) + HI(g) → SiI* + 2.5 H2(g)", "rev-vdW-DF2": -1.99, "r²SCAN+rVV10": -2.02, "optB88-vdW": -1.93, "RPBE": -1.29, "range": "0.73 eV, 40% of their mean size (0.09 eV without RPBE)", "signs": "agree"}, "in_rev-vdW-DF2": {"bonded": "Si to 2 Ir; I to 1 Si", "bonds_to_the_slab_Å": {"Si1–Ir(s)": [2.33, 2.38], "I2–Si(s)": [2.57]}, "own_bonds_Å": {"Si1–I2": 3.1}, "bader_charge_e": 0.46, "bader_charges_e": {"Si1": 0.88, "I2": -0.41}, "work_function_eV": {"clean": 4.95, "with_it": 4.95}, "d_band_centre_of_the_bonded_atoms_when_clean_eV": -2.11, "largest_move_of_a_slab_atom_Å": 0.21, "poses_and_their_eV_above_it_on_the_structures_mesh": [["Si to 2 Ir; I to 1 Si", 0.0], ["Si to 3 Ir and 2 Si", 0.05], ["Si to 2 Ir and 1 Si; I to 1 Si", 0.1]], "structure_Å": "Si1 0.00 0.00 1.37; I2 -2.66 -0.88 2.70; Ir(s) -0.95 0.74 -0.62; Ir(s) 1.08 -1.19 -0.39; Si(s) -2.93 -0.46 0.18"}, "doubts": ["Some of these results are doubtful; see the notes after them."], "notes_on_the_results": {"doubts": ["In DFT 1 of its 5 starts didn't stay whole, and the lowest of those became I* + Si*, so this minimum may be a high and short-lived one, whose energy is no guide to how strongly the face binds it."]}, "run_times": ["a search for a fragment's poses with the learned potential PET-MAD (98 atoms): 210 s on 16 vCPUs (Intel Xeon).", "relaxations with a learned potential, and not DFT (98 atoms): 15 s on one shared H100.", "rev-vdW-DF2 relaxation of a slab, 6 runs (96 to 98 atoms): 55 to 342 s each on 16 vCPUs (AMD EPYC, Intel Xeon).", "rev-vdW-DF2 single point on a slab, with a search for lower electronic states, 4 runs (96 to 98 atoms): 29 to 306 s each on 16 vCPUs (AMD EPYC).", "r²SCAN+rVV10 single point on a slab, with a search for lower electronic states, 2 runs (96 to 98 atoms): 116 to 260 s each on 16 vCPUs (AMD EPYC).", "optB88-vdW single point on a slab, with a search for lower electronic states, 2 runs (96 to 98 atoms): 31 to 38 s each on 16 vCPUs (AMD EPYC).", "RPBE single point on a slab, with a search for lower electronic states, 2 runs (96 to 98 atoms): 21 to 72 s each on 16 vCPUs (AMD EPYC, Intel Xeon).", "rev-vdW-DF2 force constants of an adsorbate by finite differences in the DFT code (98 atoms): 206 s on 16 vCPUs (AMD EPYC)."]}